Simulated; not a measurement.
{"formula": "Rb2TeCl4F2", "space_group": "C2/m", "property": "relaxed structure and formation energy", "method": {"name": "r²SCAN+rVV10", "program": "dft"}, "notes": ["A learned potential took the relaxation's first steps, and DFT finished it. No distortion of lower symmetry was looked for, except any that an order of spins or orbitals brings, so the crystal may be unstable against one.", "The values with spin–orbit coupling rest on a further run, with no atom moved. All the others leave it out.", "The hull is built from a list of measured and predicted phases of these elements, in the same method. Most of those were relaxed by a learned potential and then loosely by DFT, which in a few left the potential's cell as it was.", "The formation energy is relative to bcc Rb, trigonal Te, Cl₂ molecules and F₂ molecules.", "Our list of phases has no other structure of this formula, so none was compared.", "The gap of a halide in r²SCAN+rVV10 is typically 25 to 35% too narrow, by our tests.", "With spin–orbit coupling a gap in r²SCAN+rVV10 is usually too narrow, so it needn't be nearer the real one than the gap without."], "structure": {"cell": {"a": 11.379, "b": 7.227, "c": 5.659, "beta": 101.15}, "sites": [["Rb", "4i", 0.3316, 0, 0.6816], ["Te", "2a", 0, 0, 0], ["Cl", "8j", 0.1009, 0.2563, 0.796], ["F", "4i", 0.1445, 0, 0.2792]], "relaxed_in": "r²SCAN+rVV10", "before_relaxation": {"source": "a calculated one from the Alexandria database", "space_group": "C2/m", "cell": {"a": 11.776, "b": 7.462, "c": 5.916, "beta": 102.5}, "sites": [["Rb", "4i", 0.3269, 0, 0.6839], ["Te", "2a", 0, 0, 0], ["Cl", "8j", 0.0961, 0.2507, 0.8047], ["F", "4i", 0.1436, 0, 0.274]]}}, "values": {"formation_energy_eV_per_atom": -1.9, "energy_above_hull_meV_per_atom": 51, "cohesive_energy_eV_per_atom": 3.14, "band_gap_eV": 3.01, "gap_is_direct": false, "least_direct_gap_eV": 3.31, "density_g_per_cm3": 3.48, "volume_Å3_per_atom": 25.36, "magnetic_order": "none", "formation_energy_with_spin_orbit_eV_per_atom": -1.892, "band_gap_with_spin_orbit_eV": 2.86, "least_direct_gap_with_spin_orbit_eV": 3.13, "dimensions_of_bonding": 3, "is_polar": false, "nearest_neighbours_Å": {"Te–F": 2.05, "Te–Cl": 2.57, "Rb–F": 2.8}, "neighbours": {"Rb": "3 F (1 at 2.80 and 2 at 3.63 Å) and 8 Cl at 3.38 to 3.48 Å [1 more F at 4.33 Å]", "Te": "2 F at 2.05 Å (180° apart) and 4 Cl at 2.57 Å [TeF₂Cl₄ octahedron]", "Cl": "1 Te at 2.57 Å and 4 Rb at 3.38 to 3.48 Å", "F": "1 Te at 2.05 Å and 3 Rb (1 at 2.80 and 2 at 3.63 Å)"}, "lowest_mixture_of_other_formulas": [{"formula": "Rb2TeCl6", "space_group": "Fm-3m", "share_of_atoms": 0.6, "formation_energy_eV_per_atom": -1.558, "structure_is_from": "the Materials Project"}, {"formula": "RbTeF5", "space_group": "Pnma", "share_of_atoms": 0.311, "formation_energy_eV_per_atom": -2.615, "structure_is_from": "the Materials Project"}, {"formula": "RbCl", "space_group": "Pm-3m", "share_of_atoms": 0.089, "formation_energy_eV_per_atom": -2.282, "structure_is_from": "the Materials Project"}], "energy_above_that_mixture_meV_per_atom": 51}, "notes_on_the_results": {"notes": ["The RbCl in the mixture lies 5 meV per atom below its usual form, which is in space group Fm-3m (COD 9009736).", "No moments survive from a start with parallel spins.", "The band gap is indirect, from a point near k = (0.05, 0.53, 0.48) to Γ. The least direct gap lies at the zone-boundary point k = (0.5, 0.5, −0.5). Here k is in the reciprocal axes of the conventional cell."], "on_the_method": {"known_error": "On compounds with a large volume per atom in our tests, it missed measured formation enthalpies by 0.06 eV per atom and volumes by 1.7% on average. Its competing phases and elements may have used any of our builds. Put on one zero, their energies agreed within 0.13 meV per atom in nine of ten, but about one magnetic run in fifty ended in another state."}}, "run_times": {"relaxation_and_ground_state": ["The learned potential PET-MAD, first guess at the structure, which DFT may not use (9 atoms): 10 s on 4 vCPUs (AMD EPYC).", "r²SCAN+rVV10 single point, 2 runs (9 atoms): 8 s (30 k-points) and 18 s (48 k-points, spin-polarised) on 4 vCPUs (Intel Xeon).", "r²SCAN+rVV10 single point (9 atoms, 192 k-points): 4 s on 16 vCPUs (AMD EPYC).", "r²SCAN+rVV10 relaxation (9 atoms, 48 k-points, 5 steps): 7 s on 16 vCPUs (Intel Xeon).", "r²SCAN+rVV10 single point with band energies (9 atoms, 48 k-points, bands at 84 k-points): 13 s on 16 vCPUs (Intel Xeon).", "r²SCAN+rVV10 single point with band energies, 2 runs (9 atoms, 48 k-points): 13 s (bands at 30 k-points) and 22 s (bands at 42 k-points) on 4 vCPUs (Intel Xeon).", "r²SCAN+rVV10+SOC single point with band energies, 2 runs (9 atoms, 30 k-points): 7 s (with a search for the band edges over many further k-points) and 12 s (bands at 13 k-points) on 16 vCPUs.", "Together these used 16 vCPU-minutes."]}}